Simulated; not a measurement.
{"formula": "Mn3CrSn2(PO4)6", "space_group": "P1", "property": "relaxed structure and formation energy", "method": {"name": "r²SCAN+U (U = 1.7 eV on Mn and 1 eV on Cr)", "program": "dft", "known_error": "On oxides and halides with a U in our tests, it missed measured formation enthalpies by 0.03 eV per atom and volumes by 1% on average. Its competing phases and elements may have used any of our builds. Put on one zero, their energies agreed within 0.13 meV per atom in nine of ten, but about one magnetic run in fifty ended in another state."}, "notes": ["A learned potential took the relaxation's first steps, and DFT finished it. No distortion of lower symmetry was looked for, except any that an order of spins or orbitals brings, so the crystal may be unstable against one.", "The values with spin–orbit coupling rest on a further run, with no atom moved and the spins started along c. All the others leave it out.", "The hull is built from a list of measured and predicted phases of these elements, in the same method. Most of those were relaxed by a learned potential and then loosely by DFT, which in a few left the potential's cell as it was.", "The energies of the metals with a U, and of O₂, F₂ and Cl₂, each have a shift that is fitted to measured formation enthalpies.", "A label such as Mn1 counts that element's sites, in the structure's order.", "The formation energy is relative to Mn's fitted energy, Cr's fitted energy, grey Sn, black P (measured enthalpies usually start from red P or else from white P, which lies higher) and O₂'s fitted energy.", "Its gap is called direct or indirect in the zone of the magnetic cell, which is twice as large as the crystal's primitive cell and folds its bands.", "In our tests on oxides, the gap in r²SCAN with a U missed measured ones by 0.5 eV on average, and was about as often too wide as too narrow.", "r²SCAN+U can choose the wrong magnetic order, or give one to a crystal that really has none.", "With a U, an order of the d orbitals can distort a crystal far more than it really does."], "caution": "Some of these results are doubtful; see the notes after them.", "values": {"formation_energy_eV_per_atom": -2.266, "energy_above_hull_meV_per_atom": 101, "band_gap_eV": 0.58, "gap_is_direct": false, "least_direct_gap_eV": 0.6, "density_g_per_cm3": 3.83, "volume_Å3_per_atom": 12.34, "magnetic_order": "antiferromagnetic", "kind_of_order_is_decided_in_this_method": true, "net_moment_μB_per_formula_unit": 0.0, "formation_energy_with_spin_orbit_eV_per_atom": -2.265, "band_gap_with_spin_orbit_eV": 0.58, "dimensions_of_bonding": 3, "is_polar": true, "nearest_neighbours_Å": {"P–O": 1.49, "Mn–O": 1.89, "Cr–O": 1.92, "Sn–O": 2.06}, "neighbours": {"Mn1": "6 O at 2.03 to 2.37 Å [MnO₆ octahedron, uneven bonds, angles 69 to 114°]", "Mn2": "6 O at 2.00 to 2.35 Å [MnO₆ octahedron, uneven bonds, angles 70 to 113°]", "Mn3": "6 O at 1.89 to 2.26 Å [MnO₆ octahedron, uneven bonds, angles 72 to 105°]", "Cr": "6 O at 1.92 to 2.03 Å [CrO₆ octahedron, angles 76 to 100°]", "Sn1 and Sn2": "6 O at 2.06 to 2.17 Å", "P1, P2, P3, P4, P5 and P6": "4 O at 1.49 to 1.60 Å", "O1, O4, O6, O9, O12, O16, O20, O21 and O23": "1 P at 1.49 to 1.51 Å and 1 Mn at 1.89 to 2.04 Å (P–O–Mn 135 to 149°)", "O2, O3, O7, O11, O15, O18 and O22": "1 P at 1.57 to 1.58 Å, 1 Sn at 2.06 to 2.10 Å and 1 Mn at 2.23 to 2.37 Å", "O5, O10 and O14": "1 P at 1.59 to 1.60 Å, 1 Cr at 2.02 to 2.03 Å and 1 Sn at 2.12 to 2.17 Å", "O8, O13 and O17": "1 P at 1.50 to 1.51 Å and 1 Cr at 1.92 to 1.93 Å (P–O–Cr 150 to 153°)", "O19 and O24": "1 P at 1.59 Å, 1 Mn at 2.02 to 2.03 Å and 1 Sn at 2.14 to 2.15 Å"}, "shortest_distances_of_other_pairs_Å": {"Cr–Sn": 3.01, "Mn–Sn": 3.06, "Mn–Mn": 3.86}, "lowest_mixture_of_other_formulas": [{"formula": "Mn2P2O7", "space_group": "C2/m", "share_of_atoms": 0.306, "formation_energy_eV_per_atom": -2.459}, {"formula": "SnP2O7", "space_group": "P-1", "share_of_atoms": 0.278, "formation_energy_eV_per_atom": -2.341, "structure_is_from": "the Materials Project"}, {"formula": "CrPO4", "space_group": "Imma", "share_of_atoms": 0.167, "formation_energy_eV_per_atom": -2.47, "structure_is_from": "the Materials Project"}, {"formula": "MnPO4", "space_group": "P2_1/c", "share_of_atoms": 0.167, "formation_energy_eV_per_atom": -2.34, "structure_is_by_analogy": true}, {"formula": "SnO2", "space_group": "P4_2/mnm", "share_of_atoms": 0.083, "formation_energy_eV_per_atom": -1.968, "structure_is_from": "the Materials Project"}], "energy_above_that_mixture_meV_per_atom": 101}, "structure": {"cell": {"a": 8.38, "b": 8.437, "c": 8.509, "alpha": 61.65, "beta": 62.1, "gamma": 62.24}, "sites": [["Mn", "1a", 0, 0, 0], ["Mn", "1a", 0.1823, 0.204, 0.1823], ["Mn", "1a", 0.6972, 0.703, 0.6879], ["Cr", "1a", 0.4874, 0.4961, 0.4866], ["Sn", "1a", 0.3411, 0.35, 0.3353], ["Sn", "1a", 0.8441, 0.8541, 0.8411], ["P", "1a", 0.0906, 0.4112, 0.7795], ["P", "1a", 0.3013, 0.8933, 0.5881], ["P", "1a", 0.3999, 0.7935, 0.0929], ["P", "1a", 0.5928, 0.3074, 0.8819], ["P", "1a", 0.7814, 0.1026, 0.4006], ["P", "1a", 0.8908, 0.6027, 0.2918], ["O", "1a", 0.0274, 0.2565, 0.8128], ["O", "1a", 0.0936, 0.4469, 0.2757], ["O", "1a", 0.0973, 0.909, 0.7363], ["O", "1a", 0.1545, 0.3881, 0.9283], ["O", "1a", 0.2456, 0.435, 0.5766], ["O", "1a", 0.2577, 0.8115, 0.0216], ["O", "1a", 0.2877, 0.0969, 0.4379], ["O", "1a", 0.3479, 0.7434, 0.5115], ["O", "1a", 0.3503, 0.9465, 0.1644], ["O", "1a", 0.4249, 0.5876, 0.249], ["O", "1a", 0.4447, 0.2922, 0.0849], ["O", "1a", 0.4505, 0.8508, 0.6676], ["O", "1a", 0.5125, 0.3527, 0.7345], ["O", "1a", 0.576, 0.2567, 0.4267], ["O", "1a", 0.6051, 0.7763, 0.947], ["O", "1a", 0.6728, 0.4581, 0.836], ["O", "1a", 0.7364, 0.5248, 0.3453], ["O", "1a", 0.743, 0.1046, 0.8974], ["O", "1a", 0.7591, 0.9434, 0.6027], ["O", "1a", 0.809, 0.0459, 0.2462], ["O", "1a", 0.8613, 0.6851, 0.4284], ["O", "1a", 0.9062, 0.7491, 0.0867], ["O", "1a", 0.9318, 0.1671, 0.3769], ["O", "1a", 0.9323, 0.6143, 0.7571]], "relaxed_in": "r²SCAN+U (U = 1.7 eV on Mn and 1 eV on Cr)", "before_relaxation": {"source": "a calculated one from the Alexandria database", "space_group": "R3", "cell": {"a": 8.789, "c": 20.787}, "sites": [["Mn", "3a", 0, 0, 0], ["Mn", "3a", 0, 0, 0.1946], ["Mn", "3a", 0, 0, 0.4983], ["Cr", "3a", 0, 0, 0.7017], ["Sn", "3a", 0, 0, 0.3471], ["Sn", "3a", 0, 0, 0.8497], ["P", "9b", 0.0277, 0.3605, 0.7638], ["P", "9b", 0.0366, 0.667, 0.2647], ["O", "9b", 0.0037, 0.2206, 0.1592], ["O", "9b", 0.005, 0.173, 0.4201], ["O", "9b", 0.0065, 0.8277, 0.2777], ["O", "9b", 0.0157, 0.8116, 0.6571], ["O", "9b", 0.1258, 0.4504, 0.7031], ["O", "9b", 0.13, 0.6809, 0.2021], ["O", "9b", 0.1645, 0.6748, 0.588], ["O", "9b", 0.1668, 0.0019, 0.7718]]}}, "notes_on_the_results": {"notes": ["The crystal's relaxation began in space group R3 with 36 atoms in the primitive cell, and didn't keep that symmetry.", "Through its 6 O, each Mn shares a face with 1 Sn, and corners with 6 P. Through its 6 O, Cr shares a face with 1 Sn, and corners with 6 P. Through its 6 O, Sn1 shares faces with 1 Mn and 1 Cr, and corners with 6 P. Through its 6 O, Sn2 shares faces with 2 Mn, and corners with 6 P. Through its 4 O, each P shares corners with 3 Mn, 1 Cr and 2 Sn.", "No other structure of this formula was found to lie lower.", "Occupations of the d shells' natural orbitals, out of 1 for each spin, with U = 1 eV on Cr and 1.7 eV on Mn: Mn2, majority 1.00 × 2, 0.99, 0.97 × 2 and minority 0.09, 0.08, 0.03 × 3; Mn1, majority 1.00 × 2, 0.99 × 3 and minority 0.08, 0.07, 0.03 × 3; Mn3, majority 0.99 × 4, 0.46 and minority 0.20, 0.14, 0.08, 0.07, 0.05; Cr, majority 0.98, 0.97 × 2, 0.27 × 2 and minority 0.22 × 2, 0.09 × 2, 0.08.", "The electrons with a U may settle in several states, and this is the lowest that a search found in this cell. The orbitals with a U have less symmetry than the starting structure, and the atoms were free to follow."]}, "run_times": {"relaxation_and_ground_state": ["The learned potential PET-OMat, first guess at the structure, which DFT may not use (36 atoms): 16 s on 4 vCPUs (AMD EPYC).", "r²SCAN+U single point (36 atoms, 3×3×3 k-mesh, spin-polarised): 69 s on 16 vCPUs (Intel Xeon).", "r²SCAN+U search for the lowest filling of the orbitals, 2 runs (36 atoms, spin-polarised, light settings): 4.3 min (8 k-points) and 27 min (9 k-points) on 4 vCPUs (Intel Xeon).", "r²SCAN+U search for the lowest filling of the orbitals (72 atoms, 4 k-points, spin-polarised, light settings): 28 s on 16 vCPUs (AMD EPYC).", "r²SCAN+U single point, 52 runs (spin-polarised): from 17 s (72 atoms, 8 k-points, light settings) to 6.3 min (36 atoms, 192 k-points) on 16 vCPUs (Intel Xeon), summing to 64 min.", "r²SCAN+U relaxation, 9 runs (36 atoms, spin-polarised): from 2.7 min (108 k-points, 2 steps) to 21 min (98 k-points, 21 steps) on 16 vCPUs (Intel Xeon), summing to 57 min.", "r²SCAN+U single point with band energies, 3 runs (72 atoms, spin-polarised): from 95 s (18 k-points, bands at 11 k-points) to 9.2 min (45 k-points, bands at 54 k-points) on 16 vCPUs (Intel Xeon), summing to 20 min.", "r²SCAN+U+SOC single point with band energies (72 atoms, 18 k-points, bands at 11 k-points): 4.3 min on 16 vCPUs (Intel Xeon).", "Together these used 41 vCPU-hours."]}}